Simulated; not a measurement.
{"formula": "SrAu2Zn3", "space_group": "P6/mmm", "property": "orbital make-up of the electronic states", "method": {"name": "r²SCAN, with Löwdin's projections of the states", "program": "our DFT code", "known_error": "In our tests on 61 crystals, our DFT code and VASP agreed within 0.05 eV on a centre and 1 point on a share nine times in ten, but another choice of orbitals often changes a share by 10 to 60% of itself, and typically moves a centre by 0.1 eV, or by 0.3 for an early metal's d and 0.7 for a metal's p."}, "notes": ["Our DFT code projects the states on free atoms' orbitals, made orthogonal by Löwdin's method, and our own script averages over energy, so counts and shares are approximate.", "A shell's centre is the mean energy of the middle 80% of its filled states, over all its element's atoms, and its marks are the means around their 10% and 90% points. Its count includes its share of the bonds, so a formally empty shell has one too.", "In our tests against measurement (in arXiv:1505.05245 and arXiv:2007.11150), r²SCAN put the d states of Zn and Cd 1.6 to 3.2 eV too high.", "Energies are from the Fermi level, and states are counted down to −12 eV, or −17 for Zn 3d. A shell may have gaps between its marks, so its centre is a mean and needn't be a level. Weight in a distant band can pull a mark far out, and the centre too.", "Densities of states are of both spins, and are converged to about 5%, except beside narrow peaks and in dips. Those at the Fermi level are averaged over about 0.1 eV, so beside a steep edge they take in its tail.", "The empty d shell of Sr is projected on for the shares, and not for the counts.", "The d shell of Sr is wide enough to take in part of the neighbours' states, so its weight at the Fermi level can be too high.", "These states are calculated without spin–orbit coupling, which would split Au 5d."], "caution": "Some of these results are doubtful; see the notes after them.", "values": {"filled_shells": {"Au 5d": {"electrons_per_atom": 9.8, "centre_eV": -4.98, "lower_mark_eV": -6.4, "upper_mark_eV": -3.9}, "Zn 3d": {"electrons_per_atom": 10.0, "centre_eV": -7.65, "lower_mark_eV": -8.1, "upper_mark_eV": -7.0}}, "states_at_the_fermi_level_per_eV_per_atom": 0.41, "mean_states_per_eV_per_atom_in_ranges_from_the_fermi_level": {"−1.5 to 0 eV": 0.32, "−0.3 to 0 eV": 0.34, "0 to 0.3 eV": 0.47, "0 to 1.5 eV": 0.36}, "shares_at_the_fermi_level_percent": {"Sr 4d": 26, "Au 5d": 6, "Zn 3d": 1, "the rest": 67}, "states_at_the_fermi_level_per_eV_per_atom_of_its_element": {"Sr 4d": 0.64, "Au 5d": 0.067, "Zn 3d": 0.007}}, "structure": {"cell": {"a": 5.572, "c": 4.337}, "sites": [["Sr", "1a", 0, 0, 0], ["Au", "2c", "1/3", "2/3", 0], ["Zn", "3g", 0.5, 0, 0.5]], "relaxed_in": "r²SCAN", "starting_structure": "a calculated one from the Alexandria database"}, "ground_state": {"method": "r²SCAN", "program": "our DFT code", "energy_above_hull_meV_per_atom": 31, "magnetic_order": "none"}, "notes_on_the_results": {"notes": ["Within 1.5 eV of the Fermi level the density of states, per eV and atom and averaged over about 0.1 eV, is highest (0.47) at +0.30 eV. Within 1.5 eV of the Fermi level it is lowest (0.24) at the lower end of that range.", "The rest of the states lies in shells that aren't named, such as most elements' outer s, or in no orbital, as between the atoms. At the Fermi level it is so large that the named shells are a poor description. Most metals' empty p shells aren't projected on, so their neighbours' counts and shares take in part of that weight."]}, "run_times": {"this_property": ["Our DFT code, r²SCAN single point with density of states, 2 runs (6 atoms, 8×8×8 k-mesh, 2,940-point k-mesh for the density of states): 26 to 29 s each on 4 vCPUs (AMD EPYC).", "Of these, the runs added for the analysis of the shells (methods run: r²SCAN) used 1.9 vCPU-minutes.", "Of these, the runs added for the analysis of the Fermi level (methods run: r²SCAN) used 1.7 vCPU-minutes.", "A calculation may also rest on runs that weren't added for it."]}}